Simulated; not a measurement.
{"formula": "GeF2", "space_group": "Pnma", "property": "phonon spectrum", "method": {"name": "harmonic phonons by finite displacements in r²SCAN+rVV10", "program": "Our DFT code for the forces and phonopy 4.13 for the interpolation, with our own scripts for the force constants and sums", "known_error": "In our tests of r²SCAN, 11 of 136 crystals with a measured structure had an imaginary mode, and in 7 crystals whose lowest mode was at 20i to 73i cm⁻¹, VASP's lay within 9 cm⁻¹ of it."}, "notes": ["The force constants are from frozen waves at 10 distinct wavevectors, on a superlattice that is at least 13 Å across.", "The LO–TO splitting is from Born charges and ε∞ found by perturbation theory in our DFT code with r²SCAN.", "The optical frequencies at Γ are without the shift of the longitudinal modes.", "The zone's boundary is listed only where a wave doubles the cell.", "The dispersion's lines are in the reciprocal axes of the conventional cell, and run from Γ up to the wave that doubles the primitive cell. A point with * is interpolated, which is least sure for the lowest branches, and can make a real mode imaginary. At ζ = 0 the longitudinal modes have their shift for that direction.", "A negative frequency is an imaginary one.", "Wavevectors q are in the reciprocal axes of the conventional cell.", "The remaining notes are on the crystal's structure and ground state.", "The gap of a halide in r²SCAN+rVV10 is typically 25 to 35% too narrow, by our tests."], "caution": "Some of these results are doubtful; see the notes after them.", "structure": {"cell": {"a": 8.271, "b": 5.224, "c": 4.285}, "sites": [["Ge", "4c", 0.1131, 0.25, 0.2612], ["F", "4a", 0, 0, 0], ["F", "4c", 0.2781, 0.25, 0.9819]], "relaxed_in": "r²SCAN+rVV10", "starting_structure": "a calculated one from the Materials Project"}, "values": {"has_imaginary_modes": true, "most_imaginary_frequency_cm-1": -58, "most_imaginary_at": "Γ", "highest_frequency_cm-1": 618, "optical_frequencies_at_gamma_cm-1": [-58, 44, 57, 59, 68, 82, 82, 85, 91, 100, 107, 119, 139, 170, 173, 196, 205, 216, 221, 231, 234, 245, 258, 263, 265, 301, 309, 415, 493, 500, 531, 540, 581], "highest_longitudinal_frequency_at_gamma_cm-1": 618, "frequencies_at_zone_boundary_cm-1": {"q = (1/2, 0, 1/2)": [-14, -14, 48, 48, 50, 50, 68, 68, 71, 71, 77, 77, 84, 84, 130, 130, 170, 170, 208, 208, 209, 209, 235, 235, 273, 273, 273, 273, 309, 309, 419, 419, 528, 528, 592, 592], "q = (1/2, 0, 0)": [27, 27, 34, 34, 36, 36, 56, 56, 81, 81, 83, 83, 105, 105, 130, 130, 173, 173, 203, 203, 217, 217, 236, 236, 253, 253, 269, 269, 305, 305, 495, 495, 522, 522, 581, 581], "q = (1/2, 1/2, 1/2)": [33, 33, 33, 33, 63, 63, 63, 63, 89, 89, 89, 89, 148, 148, 148, 148, 177, 177, 177, 177, 222, 222, 222, 222, 269, 269, 269, 269, 382, 382, 382, 382, 544, 544, 544, 544], "q = (0, 0, 1/2)": [43, 43, 48, 48, 59, 59, 64, 64, 67, 67, 72, 72, 78, 78, 123, 123, 172, 172, 205, 205, 214, 214, 236, 236, 270, 270, 278, 278, 309, 309, 424, 424, 520, 520, 596, 596], "q = (0, 1/2, 1/2)": [44, 44, 60, 60, 61, 61, 67, 67, 72, 72, 87, 87, 144, 144, 146, 146, 176, 176, 178, 178, 217, 217, 227, 227, 270, 270, 272, 272, 372, 372, 390, 390, 531, 531, 556, 556], "q = (1/2, 1/2, 0)": [45, 45, 45, 45, 65, 65, 65, 65, 94, 94, 94, 94, 146, 146, 146, 146, 177, 177, 177, 177, 225, 225, 225, 225, 253, 253, 253, 253, 413, 413, 413, 413, 543, 543, 543, 543], "q = (0, 1/2, 0)": [47, 47, 53, 53, 61, 61, 68, 68, 82, 82, 103, 103, 140, 140, 153, 153, 168, 168, 183, 183, 223, 223, 228, 228, 252, 252, 255, 255, 393, 393, 448, 448, 520, 520, 554, 554]}, "dispersion_cm-1": {"(ζ, 0, 0)": {"ζ = 0": [-58, 0, 0, 0, 44, 59, 60, 68, 82, 82, 91, 100, 103, 107, 119, 139, 170, 173, 196, 205, 216, 221, 233, 243, 245, 258, 265, 273, 301, 309, 493, 500, 510, 531, 581, 582], "ζ = 1/4*": [-46, 18, 20, 30, 42, 49, 55, 74, 76, 81, 89, 90, 103, 106, 123, 137, 172, 174, 199, 204, 216, 220, 234, 240, 248, 257, 266, 272, 302, 308, 494, 498, 514, 529, 581, 582], "ζ = 1/2": [27, 27, 34, 34, 36, 36, 56, 56, 81, 81, 83, 83, 105, 105, 130, 130, 173, 173, 203, 203, 217, 217, 236, 236, 253, 253, 269, 269, 305, 305, 495, 495, 522, 522, 581, 581]}, "(0, ζ, 0)": {"ζ = 0": [-58, 0, 0, 0, 44, 57, 59, 68, 82, 82, 85, 91, 107, 119, 123, 139, 170, 173, 205, 216, 221, 231, 233, 234, 245, 258, 263, 265, 301, 415, 484, 493, 500, 531, 540, 581], "ζ = 1/4*": [27, 29, 32, 45, 58, 62, 67, 73, 77, 93, 96, 106, 110, 115, 129, 147, 164, 170, 196, 215, 221, 224, 231, 235, 248, 252, 261, 261, 326, 424, 463, 473, 504, 535, 537, 573], "ζ = 1/2": [47, 47, 53, 53, 61, 61, 68, 68, 82, 82, 103, 103, 140, 140, 153, 153, 168, 168, 183, 183, 223, 223, 228, 228, 252, 252, 255, 255, 393, 393, 448, 448, 520, 520, 554, 554]}, "(0, 0, ζ)": {"ζ = 0": [-58, 0, 0, 0, 44, 57, 59, 68, 82, 82, 85, 91, 100, 109, 119, 139, 170, 173, 196, 205, 216, 221, 231, 240, 245, 263, 265, 294, 301, 309, 415, 497, 500, 540, 581, 618], "ζ = 1/4*": [-40, 34, 41, 50, 52, 54, 62, 70, 72, 76, 76, 85, 89, 90, 118, 134, 169, 176, 194, 209, 212, 221, 234, 236, 257, 268, 271, 289, 305, 308, 413, 463, 512, 532, 585, 608], "ζ = 1/2": [43, 43, 48, 48, 59, 59, 64, 64, 67, 67, 72, 72, 78, 78, 123, 123, 172, 172, 205, 205, 214, 214, 236, 236, 270, 270, 278, 278, 309, 309, 424, 424, 520, 520, 596, 596]}}, "density_of_states": {"bin_width_cm-1": 40, "percent_of_modes": [5, 21, 10, 8, 8, 14, 11, 2, 2, 2, 4, 2, 1, 6, 4, 0], "percent_imaginary": 0.6}, "mean_frequency_cm-1": null, "zero_point_energy_meV_per_atom": null, "vibrational_entropy_J_per_K_mol_atoms": null, "isochoric_heat_capacity_J_per_K_mol_atoms": null}, "ground_state": {"method": "r²SCAN+rVV10", "program": "our DFT code", "energy_above_hull_meV_per_atom": 28, "magnetic_order": "none"}, "notes_on_the_results": {"notes": ["There are imaginary modes at 2 of the 10 wavevectors that were calculated. The lowest calculated mode is 58i cm⁻¹ at Γ. It has 99% of its kinetic energy on F. F moves furthest. So the crystal would distort at 0 K, unless zero-point motion prevents it. Heat can make such a structure stable, which harmonic phonons can't show.", "The sums over the modes don't count as values, since they need every mode to be real. With every imaginary mode, which is 0.6% of all, taken as a real one of the same size, the sums over the zone give a mean frequency of 214 cm⁻¹, a zero-point energy of 39.8 meV per atom, and at 298 K an entropy of 33.5 and a heat capacity of 22.1 J/(K·mol of atoms). The lowest gap in the spectrum runs from 153 to 160 cm⁻¹.", "The remaining notes are on the crystal's structure and ground state.", "Another structure of this formula, a measured one (COD 1528938) in space group P2_12_12_1, lies 7 meV per atom below the crystal."]}, "run_times": {"this_property": ["Our DFT code, r²SCAN+rVV10 single point, 15 runs (12 atoms, 64 k-points): 13 to 17 s each on 4 vCPUs (AMD EPYC), summing to 3.8 min.", "Our DFT code, r²SCAN+rVV10 single point, 57 runs: from 8 s (24 atoms, 32 k-points) to 24 s (48 atoms, 16 k-points) on 16 vCPUs (AMD EPYC), summing to 13 min.", "Our DFT code, r²SCAN DFPT permittivity and Born charges with their ground state (12 atoms, 48 k-points, further k-points of its own for the field's response): 8 s on 16 vCPUs (AMD EPYC).", "phonopy, phonon spectrum and thermal properties from given force constants (12 atoms): 4 s on 4 vCPUs (AMD EPYC).", "phonopy, phonon density of states from given force constants (12 atoms): 2 s on 4 vCPUs (AMD EPYC).", "phonopy, phonon dispersion from given force constants (12 atoms): 2 s on 4 vCPUs (AMD EPYC).", "Together these used 3.8 vCPU-hours."]}}